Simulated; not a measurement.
{"formula": "RbLa(CO3)2", "space_group": "C2/c", "property": "refractive index and optical absorption", "method": {"name": "r²SCAN by independent particles, moved to HSE06's gap, without excitons, local fields, phonons or spin–orbit coupling", "program": "dft", "known_error": "In our tests on 54 crystals with direct gaps over 1.2 eV, it missed the refractive index measured below the gap by 3% on average, while Abbe numbers were about a quarter too high, and absorption near the edge was often only half the measured."}, "notes": ["Local fields, which are strong in a molecule or a molecular ion, would lower the index most along its bonds, and can halve the birefringence, though they hardly changed a carbonate's. r²SCAN misplaces the f levels of La, so the transitions from or to them are unreliable.", "The onsets share the error of HSE06's gap. In our tests on 19 crystals other than halides to which it gave over 6 eV, HSE06 missed the measured gap, mostly an edge of absorption, by 0.65 eV on average, and was usually too narrow.", "Coordinates of k are in the reciprocal axes of the conventional cell.", "The remaining notes are on the crystal's structure and ground state.", "The gap in r²SCAN is typically 20 to 30% too narrow, by our tests."], "structure": {"cell": {"a": 8.959, "b": 9.909, "c": 7.28, "beta": 111.8}, "sites": [["Rb", "4e", 0, 0.1238, 0.25], ["La", "4e", 0, 0.6052, 0.25], ["C", "8f", 0.2317, 0.3837, 0.2625], ["O", "8f", 0.0925, 0.3858, 0.1162], ["O", "8f", 0.1735, 0.2158, 0.7142], ["O", "8f", 0.2339, 0.0162, 0.6174]], "relaxed_in": "r²SCAN", "starting_structure": "a calculated one from the Open Quantum Materials Database"}, "values": {"refractive_index_at_long_wavelengths": 1.64, "electronic_permittivity": 2.69, "refractive_index_at_589_nm": 1.66, "refractive_index_at_589_nm_by_polarisation": {"at 23° from c": 1.58, "along b": 1.69, "at 45° from a": 1.7}, "birefringence_at_long_wavelengths": 0.116, "birefringence_at_589_nm": 0.121, "abbe_number": 56, "onset_of_direct_absorption_at_1_per_μm_eV": 6.43, "onset_above_band_gap_eV": 0.29, "onset_of_direct_absorption_at_10_per_μm_eV": 6.89, "direct_absorption_at_589_nm_per_μm": 0, "efficiency_of_an_ideal_solar_cell_0.5_μm_thick_by_direct_absorption_percent": 0.0}, "ground_state": {"method": "r²SCAN", "program": "dft", "energy_above_hull_meV_per_atom": 0, "magnetic_order": "none"}, "notes_on_the_results": {"notes": ["Every transition is moved up by 1.26 eV, which makes the least direct gap 6.14 eV, as in HSE06. That is also its band gap.", "The transition across r²SCAN's least direct gap, at the zone-boundary point k = (0, 1, 0), is forbidden or nearly so: its Kane energy 2|p|²/m is under 0.01 eV. The first transition at that point whose mean Kane energy is 1 eV or more lies 1.02 eV higher.", "Some polarisation reaches 1 per μm at 6.41 eV, and at 6.51 eV all of them do, a spread of 0.10 eV. The first polarisation lies at 52° from c and the last at 10° from a, 70° apart.", "Up to 13 eV, the mean ε₂, smoothed by 0.1 eV, has peaks of 2.9 at 8.3 eV, 3.5 at 9.1 eV and 2.0 at 12.3 eV."]}, "run_times": {"this_property": ["HSE06 single point with band energies (20 atoms, 18 k-points, bands at 4 k-points): 16 s on 16 vCPUs (AMD EPYC).", "r²SCAN single point with independent-particle optics (20 atoms, 63 k-points, 151 bands, k·p interpolation between the k-points): 1.7 min on 4 vCPUs (Intel Xeon).", "r²SCAN single point with independent-particle optics (20 atoms, 63 k-points, 1 k-point for the optics, 64 empty bands): 36 s on 4 vCPUs (Intel Xeon).", "Together these used 13 vCPU-minutes."]}}